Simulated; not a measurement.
{"formula": "MgBe2Te3", "space_group": "Cc", "property": "point defect", "of": {"defect": "interstitial H"}, "method": {"name": "DD-RSH-CAM supercell at one k-point, with the atoms held where r²SCAN+rVV10 left them after a search in PBEsol, and corrected for its size", "program": "VASP 6.6.1, with our DFT code for the band gap and the permittivities, and pydefect 0.10.1 for the correction", "known_error": "Hydrogen's levels were 0.13 eV from measured ones on average in eight semiconductors."}, "notes": ["Charges from +1 to −1 were calculated, in a supercell of 48 atoms whose images lie 11.0 Å apart. There, at one mean-value k-point, away from Γ, VASP relaxed eleven defect structures with PBEsol, and then, with r²SCAN+rVV10, the best at each charge that the defect held. A relaxation stops, often at its first step in the second functional, once it is predicted to gain under 4 meV more in the first or 8 meV in the second, and that gain is counted. One that runs out of steps may have up to 50 meV left. The size correction (after Kumagai and Oba) uses a static permittivity of 8.2 to 8.3 by axis.", "VASP then ran DD-RSH-CAM on four of the defect's structures and on the perfect cell, with the atoms held. Those are the states that were stable in r²SCAN or might become so, and the hybrid hasn't tested any other charge. The valence-band top is the perfect cell's highest level, moved by r²SCAN's step from its k-point to the true top, and the gap of 3.1 eV is DD-RSH-CAM's by our DFT code. These values leave out spin–orbit coupling, which narrows the ground state's gap by 0.26 eV. DD-RSH-CAM's share of exact exchange falls from 100% at short range to 16% at long range, which is the inverse of the crystal's electronic permittivity, and is half way between at 0.4 Å.", "Only its likeliest places were calculated, so a lower one may have been missed. Only the nearest neighbours are listed, so longer bonds may be left out.", "The remaining notes are on the crystal's structure and ground state.", "The gap in r²SCAN+rVV10 is typically 20 to 30% too narrow, by our tests.", "With spin–orbit coupling a gap in r²SCAN+rVV10 is usually too narrow, so it needn't be nearer the real one than the gap without."], "structure": {"cell": {"a": 7.219, "b": 12.614, "c": 7.152, "beta": 108.58}, "sites": [["Mg", "4a", 0, 0.0862, 0], ["Be", "4a", 0.0011, 0.4165, 0.9937], ["Be", "4a", 0.497, 0.2427, 0.9929], ["Te", "4a", 0.3554, 0.3986, 0.0976], ["Te", "4a", 0.3602, 0.233, 0.6262], ["Te", "4a", 0.4034, 0.08, 0.1295]], "relaxed_in": "r²SCAN+rVV10", "starting_structure": "a calculated one from the Alexandria database"}, "values": {"host_band_gap_eV": 3.09, "stable_charges": [1, -1], "transition_levels": [{"charges": "+1/-1", "above_valence_band_eV": 1.14, "below_conduction_band_eV": 1.95}]}, "ground_state": {"method": "r²SCAN+rVV10", "program": "our DFT code", "energy_above_hull_meV_per_atom": 45, "magnetic_order": "none"}, "notes_on_the_results": {"notes": ["As the Fermi level rises through the gap, the defect's charge goes from +1 to −1. (+1/−1) lies 1.14 eV above the valence-band top and 1.95 eV below the conduction-band bottom. It takes more than one electron at once (negative U), and there the charge 0 lies 0.38 eV higher.", "Counting from the valence-band top, the study from r²SCAN+rVV10's energies, in HSE06's gap of 2.8 eV, has (+1/−1) at 0.89 eV. That puts (+1/−1) 1.87 eV below HSE06's conduction-band bottom.", "At a charge of +1, it has 1 Te at 1.71 Å and 1 Be at 1.95 Å. At a charge of −1, it has 1 Be at 1.43 Å and 1 Mg at 2.04 Å, and one Be atom has moved 1.2 Å towards it."]}, "run_times": {"this_property": ["Our DFT code, r²SCAN DFPT permittivity and Born charges with their ground state (12 atoms, 60 k-points, further k-points of its own for the field's response): 4 s on one H100 GPU.", "Our DFT code, RPA@r²SCAN dielectric matrix at one q-point with its ground state (12 atoms, 3 k-points, 1,287 empty bands, 150 eV screening cutoff): 50 s on 16 vCPUs (AMD EPYC).", "Our DFT code, DD-RSH-CAM single point (12 atoms, 36 k-points): 71 s on 16 vCPUs (AMD EPYC).", "Our DFT code, DD-RSH-CAM's screened stand-in single point with band energies (12 atoms, 36 k-points, bands at 1 k-point): 2.0 min on 16 vCPUs (Intel Xeon).", "Our DFT code, r²SCAN single point, 2 runs (12 atoms): 15 s (36 k-points) and 30 s (135 k-points) on 4 vCPUs (AMD EPYC).", "Our DFT code, r²SCAN single point with band energies (12 atoms, 36 k-points, bands at 79 k-points): 15 s on 16 vCPUs (AMD EPYC).", "Our DFT code, r²SCAN single point with band energies, 2 runs (12 atoms, 36 k-points): 17 s (bands at 8 k-points) and 21 s (bands at 20 k-points) on 4 vCPUs (AMD EPYC).", "Our DFT code, HSE06 single point with band energies (12 atoms, 36 k-points, bands at 1 k-point): 4.2 min on 16 vCPUs (Intel Xeon).", "Our DFT code, r²SCAN single point with band energies (12 atoms, 4×4×4 k-mesh, bands at 4 k-points): 16 s on 4 vCPUs (Intel Xeon 6975P-C).", "Our DFT code, r²SCAN DFPT Γ-point phonons, permittivity and Born charges with their ground state (12 atoms, 60 k-points, further k-points of its own for the field's response): 6.7 min on 4 vCPUs (Intel Xeon Platinum 8488C).", "pydefect, finite-size charge corrections, 18 runs: 2 s each on 4 vCPUs (AMD EPYC), summing to 36 s.", "Its runs, timed or not, include those on the perfect crystal, and the semilocal search for the defect's structures."]}}